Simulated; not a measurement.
{"formula": "CaV2O4", "space_group": "Fddd", "property": "surface energy and band edges", "of": {"face": "(0 1 0)", "termination": "half a plane of Ca, with 2 O at 0.90 Å beneath it as cut"}, "method": {"name": "r²SCAN+U (U = 1 eV on V) on a slab", "program": "dft"}, "notes": ["The cut leaves half of one plane on each side, and a face that ends in a whole plane can have very different values.", "The cut breaks 10.4 V–O (2.02 Å) and 5.2 Ca–O (2.19 Å) bonds per nm², for the two new faces together.", "In the slab, the orbitals that have a U started from the crystal's own filling. The free atoms were slightly shaken. The outer ions' other fillings weren't searched, and one may lie lower.", "The slab is bare and stoichiometric. A learned potential (PET-OMat) chose its cut and starting positions, from which r²SCAN+U relaxed it.", "The remaining notes are on the crystal's structure and ground state.", "In our tests on oxides, the gap in r²SCAN with a U missed measured ones by 0.5 eV on average, and was about as often too wide as too narrow.", "r²SCAN+U can choose the wrong magnetic order, or give one to a crystal that really has none."], "caution": "Some of these results are doubtful; see the notes after them.", "structure": {"origin_choice": 2, "cell": {"a": 8.215, "b": 8.777, "c": 9.33}, "sites": [["Ca", "8a", 0.125, 0.125, 0.125], ["V", "16d", 0.5, 0.5, 0.5], ["O", "32h", 0.0078, 0.0217, 0.7253]], "relaxed_in": "r²SCAN+U (U = 1 eV on V)", "starting_structure": "a calculated one from the Materials Project", "slab": {"atoms": 84, "thickness_A": 13.2, "surface_cell": {"a": 8.22, "b": 9.33, "gamma": 90.0}}}, "values": {"surface_energy_J_per_m2": null, "ionisation_energy_eV": null, "electron_affinity_eV": null}, "ground_state": {"method": "r²SCAN+U", "program": "dft", "energy_above_hull_meV_per_atom": 77, "magnetic_order": "antiferromagnetic"}, "notes_on_the_results": {"notes": ["The slab, or the cell that it's set against, may not have kept the crystal's state of spins and orbitals. So its figures are unreliable, and none is given as a value.", "The remaining notes are on the crystal's structure and ground state.", "The crystal's relaxation began in space group I4_1/amd with 14 atoms in the primitive cell, and didn't keep that symmetry.", "The crystal lies 77 meV per atom above another structure of this formula, one from the Materials Project in space group P2_1/c."], "on_the_method": {"known_error": "None applies, since it gives no value."}}, "run_times": {"this_property": ["The learned potential PET-OMat, first guess at the structure, which DFT may not use (28 atoms): 12 s on 4 vCPUs (AMD EPYC).", "The learned potential PET-OMat, screening and relaxations of candidate slabs, 4 runs: from 2.1 min (at most 96 atoms, 1 face) to 15 min (at most 200 atoms, 7 faces) on 16 vCPUs, summing to 27 min.", "r²SCAN+U relaxation in a fixed cell, 8 runs (spin-polarised): from 47 s (28 atoms, 54 k-points, 5 steps) to 31 min (140 atoms, 9 k-points, cell with vacuum, 6 steps) on 16 vCPUs, summing to 74 min.", "r²SCAN+U single point, 5 runs (28 atoms, spin-polarised): from 21 s (54 k-points) to 2.7 min (128 k-points) on 4 vCPUs, summing to 6.7 min.", "r²SCAN+U single point, 9 runs (spin-polarised): from 46 s (28 atoms, 105 k-points) to 57 min (140 atoms, 9 k-points, cell with vacuum) on 16 vCPUs, summing to 1.8 h.", "r²SCAN+U single point (112 atoms, 54 k-points, spin-polarised, cell with vacuum): 35 min on 32 vCPUs (Intel Xeon).", "r²SCAN+U single point with band energies (140 atoms, 16 k-points, bands at 20 k-points, spin-polarised, cell with vacuum): 34 min on 16 vCPUs (Intel Xeon).", "r²SCAN+U single point with band energies (28 atoms, 32 k-points, bands at 1 k-point, spin-polarised): 43 s on 4 vCPUs (Intel Xeon).", "HSE06 single point with band energies (28 atoms, 32 k-points, bands at 3 k-points, spin-polarised): 3.1 min on 16 vCPUs (AMD EPYC).", "HSE06 single point, with its SCF unconverged, 2 runs (84 atoms, 4 k-points, spin-polarised, cell with vacuum): 38 to 39 min each on 32 vCPUs (Intel Xeon).", "Together these used 127 vCPU-hours.", "These runs were for 5 cuts of its faces together."]}}